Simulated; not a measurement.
{"formula": "CrP2O8", "space_group": "C2/c", "property": "refractive index and optical absorption", "method": {"name": "r²SCAN by independent particles, moved to HSE06's gap, without excitons, local fields, phonons or spin–orbit coupling", "program": "dft", "known_error": "We have no test on magnets, and in our tests on 54 other crystals with direct gaps over 1.2 eV, it missed the refractive index measured below the gap by 3% on average."}, "notes": ["Local fields, which are strong in an O–O pair, would lower the index most along its bond, and can halve the birefringence.", "HSE06 can hold up moments and open a false gap in a compound that is really a metal, as many with one d electron or a mixed valence are.", "The onsets share the error of HSE06's gap. In our tests on 44 magnetic insulators of 3d metals, HSE06 missed the measured gap, mostly an edge of absorption, by 0.7 eV on average, and was usually too wide.", "Coordinates of k are in the reciprocal axes of the conventional cell.", "The remaining notes are on the crystal's structure and ground state.", "r²SCAN can choose the wrong magnetic order, or give one to a crystal that really has none."], "caution": "Some of these results are doubtful; see the notes after them.", "values": {"refractive_index_at_long_wavelengths": 2.08, "electronic_permittivity": 4.36, "refractive_index_at_589_nm": 2.62, "refractive_index_at_589_nm_by_polarisation": {"along b": 3.36, "at 38° from c": 2.05, "at 21° from a": 2.46}, "birefringence_at_long_wavelengths": 0.537, "birefringence_at_589_nm": 1.302, "abbe_number": null, "onset_of_direct_absorption_at_1_per_μm_eV": 2.01, "onset_above_band_gap_eV": 0.09, "onset_of_direct_absorption_at_10_per_μm_eV": 2.01, "direct_absorption_at_589_nm_per_μm": 28, "efficiency_of_an_ideal_solar_cell_0.5_μm_thick_by_direct_absorption_percent": 21.4}, "structure": {"cell": {"a": 8.979, "b": 4.853, "c": 13.502, "beta": 106.74}, "sites": [["Cr", "4a", 0, 0, 0], ["P", "8f", 0.1267, 0.4645, 0.3896], ["O", "8f", 0.0302, 0.2052, 0.39], ["O", "8f", 0.0868, 0.3114, 0.9551], ["O", "8f", 0.0854, 0.4318, 0.7707], ["O", "8f", 0.2028, 0.0998, 0.5876]], "relaxed_in": "r²SCAN", "starting_structure": "a calculated one from the Alexandria database"}, "ground_state": {"method": "r²SCAN", "program": "dft", "energy_above_hull_meV_per_atom": 139, "magnetic_order": "ferromagnetic", "kind_of_order_is_decided_in_this_method": false}, "notes_on_the_results": {"notes": ["Every transition is moved up by 1.67 eV, which makes the least direct gap 2.01 eV, as in HSE06. The band gap in HSE06 is 1.91 eV, and without phonons nothing is absorbed between the two.", "The transition across r²SCAN's least direct gap, at a point near k = (0.75, 0.18, −0.78), is weak: its Kane energy 2|p|²/m is 0.14 eV, as a mean over polarisations. No transition at that point up to 3.0 eV higher has a mean Kane energy of 1 eV. But absorption is strong just above that gap, so the transition across the least direct gap doesn't describe the edge.", "The polarisations' onsets lie close together: their spread, from where one reaches 1 per μm to where all do, is 0.08 eV.", "Up to 9 eV, the mean ε₂, smoothed, has peaks of 6.7 at 2.1 eV and 2.7 at 6.7 eV.", "Light of 589 nm lies above the direct gap, so the index there is the real part of a complex one, which we haven't tested and which can change fast with the wavelength. The mean index doesn't rise from 656 nm to 486, where it is 2.74 and 1.94, so it has no Abbe number.", "The mean indices, the absorption, its onsets and the efficiency are from n and k averaged over the three principal polarisations, whose permittivities are the eigenvalues of the complex tensor. The electronic permittivity is the mean of those eigenvalues in the static limit, and so needn't be the mean index squared. At 589 nm the three polarisations have indices of 2.06, 2.45 and 3.36, and coefficients 4πk/λ of 1.7, 11 and 71 per μm. Where the polarisations differ much, a real film or powder can be far from their mean, depending on its grains' size and orientation. Strong transitions at lower photon energies push at least one polarisation's ε₁ near or below zero there. Local fields and those transitions' lifetimes would move and weaken that resonance, so the values at this wavelength are only rough.", "Sunlight (AM1.5G) offers 16.6 mA/cm² above the band gap of 1.91 eV, of which a film 500 nm thick on a mirror, with no reflection at its front, absorbs 14.4 by direct transitions. With only the radiative loss of a perfect absorber with that gap, a film's efficiency would be 21.4%. That is as uncertain as the absorption near the edge.", "The shift exceeds the gap that it corrects, so the strength of the absorption near the edge is uncertain. Where that absorption is strong, the index is uncertain too, even at long wavelengths. In a magnet one shift for all transitions is crude, and those within an ion's own shell, which colour many such crystals, are missing.", "The remaining notes are on the crystal's structure and ground state.", "The magnetic order is undecided, since the lowest states are too close to rank with confidence.", "Without a U, the gap in r²SCAN of a compound with moments on an open d shell can be several times too narrow."]}, "run_times": {"this_property": ["HSE06 single point with band energies (22 atoms, 30 k-points, bands at 7 k-points, spin-polarised): 73 s on 16 vCPUs (AMD EPYC).", "r²SCAN single point with independent-particle optics, 2 runs (22 atoms, 160 k-points, spin-polarised): 53 s (1 k-point for the optics, 36 empty bands) and 8.0 min (73 empty bands) on 16 vCPUs (AMD EPYC).", "Together these used 2.7 vCPU-hours."]}}